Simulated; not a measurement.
{"formula": "WMo2Te4Se2", "space_group": "P3m1", "property": "refractive index and optical absorption", "method": {"name": "r²SCAN+rVV10 by independent particles, moved to HSE06's gap, without excitons, local fields, phonons or spin–orbit coupling", "program": "dft", "known_error": "In our test on PbTe, whose gap spin–orbit coupling nearly closes, this method falsely made it a solar cell of 28% efficiency."}, "notes": ["Local fields would lower the index and the absorption most for light polarised perpendicular to its layers. In our tests on four layered semiconductors, that index less the one within the layers was 0.2 to 0.6 too high, so a large birefringence may be half the real one, and a small one many times too small or of the wrong sign. If p, d or f levels of W and Te form a band edge, spin–orbit coupling mixes them, which can brighten a weak or forbidden transition, though not one that parity forbids, and can shrink the spread between polarisations.", "The remaining notes are on the crystal's structure and ground state.", "With spin–orbit coupling a gap in r²SCAN+rVV10 is usually too narrow, so it needn't be nearer the real one than the gap without."], "caution": "Some of these results are doubtful; see the notes after them.", "structure": {"cell": {"a": 3.457, "c": 21.456}, "sites": [["W", "1a", 0, 0, 0], ["Mo", "1a", 0, 0, 0.3676], ["Mo", "1b", "1/3", "2/3", 0.6838], ["Te", "1b", "1/3", "2/3", 0.0854], ["Te", "1b", "1/3", "2/3", 0.2825], ["Te", "1b", "1/3", "2/3", 0.4528], ["Te", "1b", "1/3", "2/3", 0.9146], ["Se", "1a", 0, 0, 0.6088], ["Se", "1a", 0, 0, 0.7589]], "relaxed_in": "r²SCAN+rVV10", "starting_structure": "a calculated one from the Alexandria database"}, "values": {"refractive_index_at_long_wavelengths": 3.78, "electronic_permittivity": 14.3, "refractive_index_at_589_nm": 4.91, "refractive_index_at_589_nm_by_polarisation": {"across c": 5.39, "along c": 3.85}, "birefringence_at_long_wavelengths": 0.861, "birefringence_at_589_nm": 1.54, "abbe_number": null, "onset_of_direct_absorption_at_1_per_μm_eV": 1.37, "onset_above_band_gap_eV": 0.88, "onset_of_direct_absorption_at_10_per_μm_eV": 1.66, "direct_absorption_at_589_nm_per_μm": 30, "efficiency_of_an_ideal_solar_cell_0.5_μm_thick_by_direct_absorption_percent": 7.1}, "ground_state": {"method": "r²SCAN+rVV10", "program": "dft", "energy_above_hull_meV_per_atom": 66, "magnetic_order": "none"}, "notes_on_the_results": {"notes": ["Spin–orbit coupling takes much of HSE06's gap, so this spectrum, which lacks it, may be far from the real one.", "Every transition is moved up by 0.21 eV, which makes the least direct gap 0.49 eV, as in HSE06. That is also its band gap.", "The transition across r²SCAN+rVV10's least direct gap, at H, is forbidden or nearly so: its Kane energy 2|p|²/m is under 0.01 eV. The first transition at that point whose mean Kane energy is 1 eV or more lies 0.90 eV higher.", "Direct absorption that is under 1 per μm, but can still matter in a thick piece, begins at the least direct gap of 0.49 eV.", "Some polarisation reaches 1 per μm at 1.36 eV, and at 1.74 eV all of them do, a spread of 0.37 eV. By axis, it is first reached at 1.36 eV across c and 1.74 eV along c.", "Up to 7 eV, the mean ε₂, smoothed by 0.1 eV, has peaks of 16 at 2.5 eV and 17 at 4.4 eV.", "Light of 589 nm lies above the direct gap, so the index there is the real part of a complex one, which we haven't tested and which can change fast with the wavelength. The mean index doesn't rise from 656 nm to 486, where it is 4.70 and 3.87, so it has no Abbe number.", "Sunlight (AM1.5G) offers 66.8 mA/cm² above the band gap of 0.49 eV, of which a film 500 nm thick on a mirror, with no reflection at its front, absorbs 35.8. With only the radiative loss of a perfect absorber with that gap, a film's efficiency would be 7.1%.", "Spin–orbit coupling, which is left out, narrows the least direct gap by 0.35 eV, and may move the onsets by as much. A solar cell's efficiency could be far from this one.", "Spin–orbit coupling may invert these bands, which would make this spectrum's edge false.", "The onsets share the error of HSE06's gap. In our tests on 27 semiconductors to which it gave under 1 eV, HSE06 missed the measured gap by 0.2 eV on average.", "The remaining notes are on the crystal's structure and ground state.", "Another structure of this formula, one from the Materials Project in space group P3m1 too but with its atoms arranged differently, lies 24 meV per atom below the crystal.", "In r²SCAN+rVV10, a gap as narrow as this crystal's is often half the real one, or less."]}, "run_times": {"this_property": ["HSE06 single point with band energies, 2 runs (9 atoms, 144 k-points, bands at 3 k-points): 81 s to 2.5 min each on 16 vCPUs.", "HSE06 single point (9 atoms, 144 k-points): 76 s on 16 vCPUs (Intel Xeon).", "r²SCAN+rVV10 single point with independent-particle optics, 2 runs (9 atoms, 200 k-points): 47 s (1 k-point for the optics, 27 empty bands) and 15 min (57 empty bands, k·p interpolation between the k-points) on 4 vCPUs (AMD EPYC).", "Together these used 2.4 vCPU-hours."]}}